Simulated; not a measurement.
{"series": "CH3N(CH)CH3* → CH3N(CH)CH2* + H*, on the clean faces of conductors", "what_changes": "the face", "about": "These values are gathered from the members' own records, and the series may have further members that aren't given here. A pair of members is compared in the methods that have both. The methods disagree on it if two put it in opposite orders, each by more than any stated margin, and it's otherwise too close to tell if one is within that margin. Signs are counted likewise. A percentage is null where the mean size is within the margin. Agreement between methods doesn't show that they're right.", "quantities": [{"quantity": "the reaction's energy, in eV", "methods_and_checks": ["Plane-wave PAW DFT. rev-vdW-DF2 made the structures and vibrations, from starts that learned potentials proposed, and r²SCAN+rVV10, optB88-vdW and RPBE are single points on those structures. optB88-vdW is close kin to rev-vdW-DF2, so their agreement shows little, and RPBE has no dispersion, so it binds large fragments too weakly. A star marks what is adsorbed. Each fragment is alone in its cell on a clean face, where a film that grows is crowded and rough. Energies are electronic, with no zero-point energy unless they say so. Against 9 binding energies of H, O and small molecules on Ru, Rh and Ir, derived from measurements, the mean absolute error was 0.33 eV (29% of the mean size) in rev-vdW-DF2, 0.49 (43%) in r²SCAN+rVV10, 0.33 (29%) in optB88-vdW and 0.29 (25%) in RPBE. In rev-vdW-DF2, all of them were too strong. RPBE's error is mostly that of NH₃ and two alkanes, which it binds too weakly or not at all. In rev-vdW-DF2, 7 differences between them of over 0.2 eV (0.61 on average) were 25% off, and 100% had the right sign. So rev-vdW-DF2 missed our pass mark (0.2 eV and 25%, with differences under 50% off and 85% right in sign). Trends between faces are barely tested. No measured case had a halogen, a precursor or a large ligand, or was on Mo or a compound."], "members": [{"member": "Cu(111)", "rev-vdW-DF2": 0.49, "r²SCAN+rVV10": 0.35, "optB88-vdW": 0.53, "RPBE": 0.69}, {"member": "Ir(111)", "rev-vdW-DF2": -0.13, "r²SCAN+rVV10": -0.2, "optB88-vdW": -0.07, "RPBE": -0.02}, {"member": "RuAl(110)", "rev-vdW-DF2": -0.09, "r²SCAN+rVV10": -0.11, "optB88-vdW": -0.04, "RPBE": -0.2}, {"member": "δ-Ni₂Si(100)", "rev-vdW-DF2": 0.1, "r²SCAN+rVV10": 0.05, "optB88-vdW": 0.2, "RPBE": 0.37}], "agreement": {"margin": 0.05, "all methods but RPBE": {"on_each_member's_sign": {"agree": 2, "disagree": 0, "too_close_to_tell": 2}, "on_each_pair's_order": {"agree": 5, "disagree": 0, "too_close_to_tell": 1}}, "all methods": {"on_each_member's_sign": {"agree": 1, "disagree": 0, "too_close_to_tell": 3}, "on_each_pair's_order": {"agree": 5, "disagree": 1}}, "r²SCAN+rVV10 against rev-vdW-DF2": {"on_each_member's_sign": {"agree": 3, "disagree": 0, "too_close_to_tell": 1}, "on_each_pair's_order": {"agree": 5, "disagree": 0, "too_close_to_tell": 1}, "mean_difference": -0.07, "mean_absolute_difference_as_percent_of_the_mean_size": 34.6, "mean_absolute_difference_in_changes_between_members_as_percent_of_their_mean_size": 18.5}, "optB88-vdW against rev-vdW-DF2": {"on_each_member's_sign": {"agree": 3, "disagree": 0, "too_close_to_tell": 1}, "on_each_pair's_order": {"agree": 5, "disagree": 0, "too_close_to_tell": 1}, "mean_difference": 0.0625, "mean_absolute_difference_as_percent_of_the_mean_size": 30.9, "mean_absolute_difference_in_changes_between_members_as_percent_of_their_mean_size": 9.3}, "RPBE against rev-vdW-DF2": {"on_each_member's_sign": {"agree": 3, "disagree": 0, "too_close_to_tell": 1}, "on_each_pair's_order": {"agree": 5, "disagree": 0, "too_close_to_tell": 1}, "mean_difference": 0.117, "mean_absolute_difference_as_percent_of_the_mean_size": 85.2, "mean_absolute_difference_in_changes_between_members_as_percent_of_their_mean_size": 60.0}}}, {"quantity": "the barrier, as the rise from the reactants to the highest of them, the top and the products, in eV", "methods_and_checks": ["Plane-wave PAW DFT. rev-vdW-DF2 made the structures and vibrations, from starts that learned potentials proposed, and r²SCAN+rVV10, optB88-vdW and RPBE are single points on those structures. optB88-vdW is close kin to rev-vdW-DF2, so their agreement shows little, and RPBE has no dispersion, so it binds large fragments too weakly. A star marks what is adsorbed. Each fragment is alone in its cell on a clean face, where a film that grows is crowded and rough. Energies are electronic, with no zero-point energy unless they say so. Against 15 barriers of small molecules on Ru, Rh, Ir and NiAl, derived from measurements (three are those of functionals that match molecular beams, one of them RPBE), the mean absolute error was 0.41 eV (46% of the mean size) in rev-vdW-DF2, 0.50 (55%) in r²SCAN+rVV10, 0.35 (39%) in optB88-vdW and 0.16 (18%) in RPBE. On average rev-vdW-DF2 put the 7 from the gas 0.56 eV (77%) too low, the 5 splittings on the surface 0.29 eV (31%) too low and the 3 recombinations 0.28 eV (22%) too high. In rev-vdW-DF2, 29 differences between them of over 0.2 eV (0.87 on average) were 58% off, and 86% had the right sign. So rev-vdW-DF2 missed our pass mark (0.2 eV and 25%, with differences under 50% off and 85% right in sign). RPBE met it. Trends between faces are barely tested. No measured case had a halogen, a precursor or a large ligand, or was on Mo or a silicide."], "members": [{"member": "Cu(111)", "rev-vdW-DF2": 1.02, "r²SCAN+rVV10": 0.97, "optB88-vdW": 1.09, "RPBE": 1.26}, {"member": "Ir(111)", "rev-vdW-DF2": 0.86, "r²SCAN+rVV10": 0.82, "optB88-vdW": 0.96, "RPBE": 0.98}, {"member": "RuAl(110)", "rev-vdW-DF2": 0.66, "r²SCAN+rVV10": 0.69, "optB88-vdW": 0.74, "RPBE": 0.54}, {"member": "δ-Ni₂Si(100)", "rev-vdW-DF2": 0.66, "r²SCAN+rVV10": 0.62, "optB88-vdW": 0.79, "RPBE": 0.92}], "agreement": {"margin": 0.05, "all methods but RPBE": {"on_each_member's_sign": {"agree": 4, "disagree": 0}, "on_each_pair's_order": {"agree": 5, "disagree": 0, "too_close_to_tell": 1}}, "all methods": {"on_each_member's_sign": {"agree": 4, "disagree": 0}, "on_each_pair's_order": {"agree": 5, "disagree": 1}}, "r²SCAN+rVV10 against rev-vdW-DF2": {"on_each_member's_sign": {"agree": 4, "disagree": 0}, "on_each_pair's_order": {"agree": 5, "disagree": 0, "too_close_to_tell": 1}, "mean_difference": -0.025, "mean_absolute_difference_as_percent_of_the_mean_size": 5.0, "mean_absolute_difference_in_changes_between_members_as_percent_of_their_mean_size": 18.7}, "optB88-vdW against rev-vdW-DF2": {"on_each_member's_sign": {"agree": 4, "disagree": 0}, "on_each_pair's_order": {"agree": 5, "disagree": 0, "too_close_to_tell": 1}, "mean_difference": 0.095, "mean_absolute_difference_as_percent_of_the_mean_size": 11.9, "mean_absolute_difference_in_changes_between_members_as_percent_of_their_mean_size": 15.6}, "RPBE against rev-vdW-DF2": {"on_each_member's_sign": {"agree": 4, "disagree": 0}, "on_each_pair's_order": {"agree": 5, "disagree": 0, "too_close_to_tell": 1}, "mean_difference": 0.125, "mean_absolute_difference_as_percent_of_the_mean_size": 23.1, "mean_absolute_difference_in_changes_between_members_as_percent_of_their_mean_size": 98.4}}}]}